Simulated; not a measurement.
{"formula": "C18H15Br2NO2", "space_group": "Pc", "property": "relaxed structure and formation energy", "method": {"name": "r²SCAN+rVV10", "program": "dft", "known_error": "On molecular and organic crystals with hydrogen in our tests, none with a Hubbard U, it put 14 formation energies 0.1 eV per atom below their measured enthalpies, and made volumes 5% too small, on average. Its competing phases and elements may have used any of our builds. Put on one zero, their energies agreed within 0.13 meV per atom in nine of ten, but about one magnetic run in fifty ended in another state."}, "notes": ["The hull is built from a list of measured and predicted phases of these elements, in the same method. Most of those were relaxed by a learned potential and then loosely by DFT, which in a few left the potential's cell as it was.", "The formation energy leaves out zero-point energy, which matters with so much hydrogen, and in our tests those of compounds rich in N–H bonds lay 0.06 to 0.19 eV per atom below their measured enthalpies.", "The cohesive energy is relative to free atoms, and not to free molecules.", "An organic compound can lie far above the hull and still keep, since its bonds change only over high barriers.", "The groups are judged by their atoms' distances, and leave out bonds to metals.", "A label such as C1 counts that element's sites, in the structure's order.", "The formation energy is relative to graphite, H₂ molecules, O₂ molecules, N₂ molecules and solid Br₂.", "Our list of phases has no other structure of this formula, so none was compared.", "In a crystal of molecules, the gap in r²SCAN+rVV10 was typically 35 to 45% narrower than by G₀W₀ in our tests."], "structure": {"cell": {"a": 9.156, "b": 4.797, "c": 18.776, "beta": 91.98}, "sites": [["C", "2a", 0, 0.0745, 0], ["C", "2a", 0.1315, 0.0414, 0.5397], ["C", "2a", 0.1577, 0.1341, 0.7775], ["C", "2a", 0.1883, 0.0063, 0.7134], ["C", "2a", 0.2536, 0.3347, 0.805], ["C", "2a", 0.315, 0.0724, 0.6773], ["C", "2a", 0.3506, 0.0744, 0.1116], ["C", "2a", 0.3784, 0.409, 0.7697], ["C", "2a", 0.4077, 0.2778, 0.706], ["C", "2a", 0.485, 0.1716, 0.0961], ["C", "2a", 0.5188, 0.2995, 0.0245], ["C", "2a", 0.5246, 0.0894, 0.9645], ["C", "2a", 0.6147, 0.2167, 0.1415], ["C", "2a", 0.6475, 0.1729, 0.2139], ["C", "2a", 0.711, 0.3783, 0.102], ["C", "2a", 0.7714, 0.2973, 0.2438], ["C", "2a", 0.8392, 0.4903, 0.1314], ["C", "2a", 0.8682, 0.4511, 0.2039], ["H", "2a", 0.0028, -0.0055, 0.4447], ["H", "2a", 0.061, 0.0767, 0.8058], ["H", "2a", 0.1141, 0.1506, 0.1917], ["H", "2a", 0.2128, 0.3512, 0.055], ["H", "2a", 0.4165, 0.0006, 0.4542], ["H", "2a", 0.4512, 0.433, 0.2917], ["H", "2a", 0.4441, 0.4704, 0.0102], ["H", "2a", 0.5048, 0.3347, 0.6781], ["H", "2a", 0.5596, 0.191, 0.916], ["H", "2a", 0.5765, 0.0535, 0.247], ["H", "2a", 0.6011, 0.0778, 0.4788], ["H", "2a", 0.9138, 0.3917, 0.5995], ["H", "2a", 0.9018, 0.0136, 0.5225], ["H", "2a", 0.9647, 0.4573, 0.7292], ["H", "2a", 0.9945, 0.3009, 1.0013], ["O", "2a", 0.1475, 0.2955, 0.548], ["O", "2a", 0.6631, 0.4268, 0.0345], ["N", "2a", 0.231, 0.1447, 0.0651], ["Br", "2a", 0.2139, 0.5129, 0.8924], ["Br", "2a", 0.8044, 0.2689, 0.3442]], "relaxed_in": "r²SCAN+rVV10", "before_relaxation": {"source": "a measured one from the Crystallography Open Database", "space_group": "Pc", "cell": {"a": 9.168, "b": 4.898, "c": 19.342, "beta": 92.44}, "sites": [["C", "2a", 0, 0.003, 0], ["C", "2a", 0.1321, 0.0929, 0.5409], ["C", "2a", 0.1568, 0.1257, 0.7764], ["C", "2a", 0.1879, 0.0061, 0.7135], ["C", "2a", 0.2487, 0.3243, 0.8039], ["C", "2a", 0.3101, 0.0884, 0.6783], ["C", "2a", 0.347, 0.0501, 0.1131], ["C", "2a", 0.3696, 0.4094, 0.7697], ["C", "2a", 0.3989, 0.2921, 0.7067], ["C", "2a", 0.4785, 0.1445, 0.0984], ["C", "2a", 0.5136, 0.2655, 0.0283], ["C", "2a", 0.5225, 0.0564, 0.9716], ["C", "2a", 0.6076, 0.1988, 0.1438], ["C", "2a", 0.6419, 0.1616, 0.2136], ["C", "2a", 0.7039, 0.3534, 0.1054], ["C", "2a", 0.7654, 0.2837, 0.2425], ["C", "2a", 0.8302, 0.4712, 0.1344], ["C", "2a", 0.8596, 0.4301, 0.2045], ["H", "2a", 0.0028, 0.0668, 0.4526], ["H", "2a", 0.073, 0.0712, 0.8002], ["H", "2a", 0.1257, 0.1322, 0.1945], ["H", "2a", 0.2113, 0.2693, 0.0513], ["H", "2a", 0.4258, 0.0239, 0.4621], ["H", "2a", 0.432, 0.4532, 0.2892], ["H", "2a", 0.439, 0.4065, 0.0146], ["H", "2a", 0.4811, 0.3521, 0.6826], ["H", "2a", 0.5559, 0.1444, 0.9296], ["H", "2a", 0.5811, 0.0531, 0.2411], ["H", "2a", 0.5915, 0.0873, 0.4862], ["H", "2a", 0.8938, 0.4245, 0.6073], ["H", "2a", 0.912, 0.0643, 0.5215], ["H", "2a", 0.9457, 0.4956, 0.7261], ["H", "2a", 0.9987, 0.2031, 0.9991], ["O", "2a", 0.1578, 0.3362, 0.551], ["O", "2a", 0.6563, 0.3952, 0.0386], ["N", "2a", 0.2257, 0.1004, 0.0655], ["Br", "2a", 0.2102, 0.4854, 0.8906], ["Br", "2a", 0.8, 0.2516, 0.34]]}}, "values": {"formation_energy_eV_per_atom": -0.101, "energy_above_hull_meV_per_atom": 240, "cohesive_energy_eV_per_atom": 5.03, "band_gap_eV": 2.37, "gap_is_direct": false, "least_direct_gap_eV": 2.43, "density_g_per_cm3": 1.76, "volume_Å3_per_atom": 10.84, "magnetic_order": "none", "covalent_groups_of_non_metals_per_formula_unit": {"C18H15Br2NO2": 1}, "dimensions_of_bonding": 0, "is_polar": true, "nearest_neighbours_Å": {"H–N": 1.02, "C–H": 1.08, "C–O": 1.24, "C–C": 1.36, "C–Br": 1.9}, "neighbours": {"C1 and C12": "3 H at 1.09 Å and 1 C at 1.50 to 1.51 Å", "C2": "1 O at 1.24 Å, 1 N at 1.35 Å and 1 C at 1.50 Å", "C3, C4, C8, C9, C14, C17 and C18": "1 H at 1.08 Å and 2 C at 1.38 to 1.40 Å (C–C–C 118 to 121°)", "C5 and C16": "2 C at 1.38 to 1.39 Å (121 to 123° apart) and 1 Br at 1.90 Å", "C6, C10 and C13": "3 C at 1.36 to 1.52 Å", "C7": "2 C at 1.36 and 1.47 Å and 1 N at 1.42 Å", "C11": "1 H at 1.10 Å, 1 O at 1.46 Å and 2 C at 1.51 and 1.52 Å", "C15": "1 O at 1.35 Å and 2 C at 1.39 and 1.40 Å", "H1, H2, H3, H5, H6, H7, H8, H9, H10, H11, H12, H13, H14 and H15": "1 C at 1.08 to 1.10 Å", "H4": "1 N at 1.02 Å, facing 1 O at 1.80 Å (N–H···O 168°)", "O1": "1 C at 1.24 Å", "O2": "2 C at 1.35 and 1.46 Å (108° apart)", "N": "1 H at 1.02 Å and 2 C at 1.35 and 1.42 Å (C–N–C 124°)", "Br1 and Br2": "1 C at 1.90 Å"}, "lowest_mixture_of_other_formulas": [{"formula": "C", "share_of_atoms": 0.434}, {"formula": "CH4", "space_group": "I-43m", "share_of_atoms": 0.197, "formation_energy_eV_per_atom": -0.258, "structure_is_from": "the Materials Project"}, {"formula": "NH4Br", "space_group": "P-43m", "share_of_atoms": 0.158, "formation_energy_eV_per_atom": -0.6, "structure_is_from": "the Materials Project"}, {"formula": "(H3O)Br·2H2O", "space_group": "Cc", "share_of_atoms": 0.145, "formation_energy_eV_per_atom": -0.978, "structure_is_from": "the Materials Project"}, {"formula": "(H3O)Br", "space_group": "R3m", "share_of_atoms": 0.066, "formation_energy_eV_per_atom": -0.827, "structure_is_from": "the Materials Project"}], "energy_above_that_mixture_meV_per_atom": 240}, "measured": ["Measured at 170 K: a = 9.168 Å, b = 4.898 Å, c = 19.342 Å and β = 92.44° (Chen et al., Chemical communications (Cambridge, England), 2023; COD 7131489). The relaxed volume is 5.0% smaller. In the measured cell, the relaxed fractional coordinates put the farthest atom 0.49 Å from its measured place."], "notes_on_the_results": {"notes": ["DFT reaches this structure both by itself and after a learned potential has taken the relaxation's first steps. No distortion of lower symmetry was looked for, except any that an order of spins or orbitals brings, so the crystal may be unstable against one.", "Its volume ends 5% smaller than in the measured structure from which it began. The calculation leaves out thermal and zero-point expansion.", "The strongest bonds, judged by their lengths, form separate C₁₈H₁₅O₂NBr₂ groups, and the shortest contact between those is H–O at 1.80 Å. Between atoms other than H it is O–N at 2.81 Å.", "No moments survive from a start with parallel spins.", "The band gap is indirect, from the zone-boundary point k = (0, 0.5, 0) to the zone-boundary point k = (0.5, 0, 0). The least direct gap lies at the zone-boundary point k = (0.5, 0, 0). Here k is in the reciprocal axes of the conventional cell."]}, "run_times": {"relaxation_and_ground_state": ["The learned potential PET-MAD, first guess at the structure, which DFT may not use (76 atoms): 29 s on 4 vCPUs (Intel Xeon).", "r²SCAN+rVV10 single point, 2 runs (76 atoms, 12 k-points, spin-polarised): 31 to 32 s each on 16 vCPUs (Intel Xeon).", "r²SCAN+rVV10 relaxation, 3 runs (76 atoms): from 39 s (8 k-points, 14 steps) to 66 s (12 k-points, 14 steps) on 16 vCPUs (Intel Xeon), summing to 2.6 min.", "r²SCAN+rVV10 single point with band energies, 3 runs (76 atoms, 12 k-points): from 29 s (bands at 34 k-points) to 77 s (bands at 63 k-points) on 16 vCPUs (Intel Xeon), summing to 2.9 min.", "Together these used 1.8 vCPU-hours."]}}